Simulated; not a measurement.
{"compound": "W(C5H4tBu)2Cl2", "formula": "C18H26Cl2W", "g_per_mol": 497.1, "ligands_with_charges_guessed_from_their_bond_lengths": {"C5H4tBu": "CC(C)(C)c1cc[cH-]c1, bound by 5 C in the start", "Cl": "[Cl-], bound by 1 Cl in the start"}, "crystal": "This packing is hypothetical. The start is the measured structure of Mo(C5H4tBu)2Cl2 (at 293 K, Shin et al., 2001, doi:10.1039/b100372k; COD 7010558), with its Mo replaced by W. A real crystal of the compound, if there is one, may pack or join in another way, which would probably make it less volatile. As it's used here, it's in P2_12_12 and is made of molecules, with 2 C18H26Cl2W in a primitive cell.", "method": "Plane-wave PAW DFT in VASP 6.6.1, at 520 eV, without spin–orbit coupling. rev-vdW-DF2 relaxed the crystal, with its cell and in its starting symmetry unless a mode at Γ proved clearly unstable, and the free molecule. r²SCAN-D4, r²SCAN+rVV10 and, in all but the dearest crystals, PBE0-D4 are single points on those structures. The compound is taken to stay this crystal and to evaporate whole: melting, other crystal forms, the loss of a ligand and decomposition weren't calculated, so a value doesn't show that it can be sublimed. Each molecule is in a cube that keeps it over 9 Å from its images, with a dipole correction. The crystal's k-mesh is 3×2×2 for its energies, in a primitive cell of 6.7×10.4×12.4 Å. PBE0's exact exchange is cut off at 7 Å in both phases. No larger or smaller molecule was tried in the vapour. Every method shares rev-vdW-DF2's harmonic vibrations. The crystal has no thermal expansion or disorder, which overstates the entropy of sublimation and the pressure. The gas is ideal, with one conformer and any mirror image. Above its melting point the real pressure is the liquid's, which is lower. The vibrations come from finite differences, of 0.015 Å in the gas and 0.015 Å in the crystal, in a cell of 188 atoms at one k-point, with Phonopy and no dipole–dipole correction. Imaginary modes count as real, and none as under 8 cm⁻¹. By our own approximation, each group that can turn has a weak further spring, so that its entropy tends to a free rotor's and doesn't grow without limit.", "known_errors": ["In a check against measurements, rev-vdW-DF2 met our marks for enthalpies and temperatures, but missed our mark for changes between like compounds. They're mostly halides, carbonyls, cyclopentadienyls and β-diketonates, with no amide or alkoxide. Some vibrations, single points and gases' shapes were redone after its first scores.", "On 69 measured crystals the enthalpy's mean error was 13% in rev-vdW-DF2, 13% in r²SCAN-D4, 19% in r²SCAN+rVV10 and 11% in PBE0-D4, with biases of +8%, +3%, +17% and +3%. Part of that is the measurements', as two of one compound differ by 13% on average, in the 39 that have several. In rev-vdW-DF2 the change between 92 like pairs was off by 14 kJ/mol (81% of its mean size), with the right sign in 40 of the 53 changes of 10 kJ/mol or more.", "On 29, the kelvins at which a measured pressure is reached were off by 8%, 12%, 8% and 12%, in that order of methods, and the pressures by a mean 1.0, 1.6, 1.0 and 1.7 powers of ten. For the 16 metal-organics, hypothetical packings included, log10 of the calculated pressure over the measured one averaged +1.2, +1.9, +0.1 and +2.4, and 9 M(acac)3's entropies of sublimation were 12 to 20% too high, which r²SCAN+rVV10's high enthalpies offset.", "Hypothetical packings were off by 24% in 25 enthalpies and 15% in 6 temperatures, in rev-vdW-DF2. The worst temperature, ZrBr4's, was off by -44%.", "A second DFT program, our DFT code, repeated 44 early crystals' static energies on the same structures. It differed by a mean 1.5% in r²SCAN+rVV10, but was always lower in rev-vdW-DF2: by 4 to 7% for compounds with carbon, and by up to 18% for halides.", "In small crystals, 680 eV (six tested) or finer grids (five) moved the static energies by 0.6% at most. Another 3 Å on the least vacuum and the mesh's least repeat (eleven) moved them by up to 0.3%, or 2% in SbI3. A larger cell for the vibrations moved six crystals' entropies by up to 1.6%, and their lowest optical modes by up to 7%, but in 39 whose first cell had forces of over 0.04 eV/Å it moved the entropy by up to 6%, and in 17 of those a low mode by 10 to 58%. ", "For a random 30 early molecules of over 35 atoms, a longer search of the gas's shapes, from another seed, gained at most 0.6 kJ/mol (0.3% of the static energy). "], "spin": {"net_unpaired_electrons": "0", "about": "The lowest that was found in r²SCAN, for the molecule relaxed in each of its lower spins. It's held in both phases, with the crystal's molecules parallel.", "others_in_kJ_per_mol_above_it": {"2": 82}}, "sublimation": [{"change": "W(C5H4tBu)2Cl2, crystal → W(C5H4tBu)2Cl2, gas", "static_energy_kJ_per_mol": {"rev-vdW-DF2": 146.1, "r²SCAN-D4": 130.4, "r²SCAN+rVV10": 151.4, "PBE0-D4": 131.2, "range": "21.0 kJ/mol, 15% of their mean size"}, "enthalpy_at_298_K_kJ_per_mol": {"rev-vdW-DF2": 140.9, "r²SCAN-D4": 125.3, "r²SCAN+rVV10": 146.2, "PBE0-D4": 126.0, "range": "20.9 kJ/mol, 16% of their mean size"}, "entropy_at_298_K_and_1_bar_J_per_mol_K": 220, "zero_point_change_kJ_per_mol": -3.4}], "vapour_pressure_over_the_crystal": {"°C": [25, 200, 250, 300], "log10_Pa": {"r²SCAN-D4": [-5.5, 2.6, 3.9, 4.9], "r²SCAN+rVV10": [-9.1, 0.3, 1.8, 3.0], "PBE0-D4": [-5.6, 2.5, 3.8, 4.9]}, "K_at_which_it_is_133_Pa_(1_Torr)": {"rev-vdW-DF2": 515, "r²SCAN-D4": 457, "r²SCAN+rVV10": 535, "PBE0-D4": 460, "range": "78 K, 16% of their mean size"}}, "parts_of_the_first_static_energy_kJ_per_mol": {"parting_the_rigid_molecules_in_rev-vdW-DF2": 167.5, "their_relaxing_in_the_gas_in_rev-vdW-DF2": -21.4, "the_D4_term_of_r²SCAN-D4": 76.3, "the_D4_term_of_PBE0-D4": 122.1}, "in_rev-vdW-DF2": {"mean_bonds_Å": {"relaxed_crystal": {"W–Cl": 2.49, "W–C": 2.325}, "gas": {"W–Cl": 2.457, "W–C": 2.32}}, "crystal": {"stability": "In its first symmetry it had an imaginary mode at Γ, so it was pushed along that and relaxed again. That lowered it by 0.7 kJ/mol, and every value is of this lower form, of which the measured one may be an average.", "density_g_per_cm3": 1.908, "short_contacts_between_molecules_Å": {"Cl···H": 2.46, "C···H": 2.67, "H···H": 2.17}, "lowest_optical_modes_at_Γ_cm-1": "25 31 36 39 44 53 54 55 60 68 73 76", "space_group": "P2_1", "hall_symbol": "P 2yb", "cell_Å_and_degrees": [6.687, 10.434, 12.403, 90.0, 90.655, 90.0], "fractional_sites": "W 0.3347 0.9967 0.7442; Cl 0.6217 0.8848 0.8319; Cl 0.6158 0.1045 0.6497; C 0.4488 0.9906 0.0803; C 0.1800 0.8410 0.0110; C 0.0892 0.0504 0.0954; C 0.3634 0.0091 0.3998; C 0.1533 0.1704 0.4965; C 0.9932 0.9780 0.4142; C 0.2434 0.9816 0.0238; C 0.1823 0.0271 0.4736; C 0.2991 0.2162 0.7908; C 0.1055 0.1684 0.7718; C 0.3136 0.7768 0.6855; C 0.1268 0.8175 0.7243; C 0.3879 0.1431 0.8768; C 0.0708 0.0669 0.8471; C 0.3692 0.8576 0.5989; C 0.0609 0.9222 0.6568; C 0.2425 0.0512 0.9160; C 0.2101 0.9489 0.5766; H 0.4398 0.9449 0.1601; H 0.4918 0.0917 0.0930; H 0.5657 0.9424 0.0337; H 0.0278 0.8337 0.9762; H 0.1774 0.7940 0.0906; H 0.2844 0.7892 0.9585; H 0.9381 0.0482 0.0588; H 0.1338 0.1511 0.1081; H 0.0828 0.0028 0.1747; H 0.3377 0.0631 0.3245; H 0.3838 0.9071 0.3788; H 0.5015 0.0449 0.4386; H 0.0095 0.1872 0.5366; H 0.1492 0.2240 0.4199; H 0.2759 0.2080 0.5473; H 0.8606 0.9846 0.4659; H 0.0117 0.8777 0.3888; H 0.9647 0.0368 0.3417; H 0.3732 0.2898 0.7439; H 0.9996 0.1991 0.7098; H 0.4073 0.7029 0.7217; H 0.0441 0.7760 0.7907; H 0.5389 0.1560 0.9081; H 0.9314 0.0128 0.8517; H 0.5106 0.8521 0.5569; H 0.9157 0.9691 0.6628"}, "gas": {"W(C5H4tBu)2Cl2": {"search": "The learned potential OrbMol-v2 relaxed 40 shaken starts, with any groups turned, and no other isomer tried. DFT relaxed the shape that it has in the crystal's start, and the potential's lowest. The second ended lower, by 12.9 kJ/mol. One ring was then turned halfway to its next atom and it was relaxed again, which gained under 0.3 kJ/mol, if anything.", "ligand_atoms_at_bonding_distance": "W has 10 C and 2 Cl", "dipole_D": 6.47, "symmetry_within_0.3_Å": {"symmetry_number": 2, "is_chiral": true}, "lowest_modes_cm-1": "36 45 65 67 101 110 153 157 165 181 182 198", "structure_Å": "W -0.262 -0.241 -0.038; Cl -1.796 -1.085 -1.761; Cl -1.476 -1.913 1.290; C -0.968 2.184 -3.108; C 1.107 3.087 -2.024; C -1.093 4.195 -1.606; C 1.599 -1.606 3.198; C 2.811 0.504 2.587; C 3.803 -1.712 1.996; C -0.397 2.835 -1.839; C 2.479 -0.927 2.138; C -1.930 1.002 1.087; C -0.623 1.231 1.635; C 1.010 -1.845 -1.219; C 1.418 -0.502 -1.520; C -1.954 1.455 -0.246; C 0.136 1.875 0.588; C 1.248 -2.101 0.145; C 1.948 0.035 -0.288; C -0.676 1.985 -0.610; C 1.811 -0.945 0.773; H -0.519 1.197 -3.289; H -0.775 2.832 -3.977; H -2.056 2.035 -3.034; H 1.266 3.744 -2.893; H 1.659 2.154 -2.207; H 1.547 3.589 -1.148; H -0.713 4.683 -0.694; H -2.181 4.067 -1.497; H -0.910 4.868 -2.459; H 1.382 -2.653 2.937; H 0.632 -1.094 3.305; H 2.117 -1.602 4.170; H 3.474 1.013 1.870; H 3.336 0.474 3.554; H 1.905 1.113 2.720; H 4.348 -1.718 2.953; H 4.453 -1.256 1.232; H 3.612 -2.756 1.703; H -2.737 0.473 1.583; H -0.330 1.072 2.668; H 0.505 -2.518 -1.904; H 1.443 -0.052 -2.508; H -2.791 1.323 -0.926; H 1.125 2.298 0.715; H 0.951 -3.009 0.661; H 2.459 0.986 -0.200"}}}, "run_times": ["r²SCAN single point on a molecule, to choose its spin, in VASP, 4 runs (47 atoms): 73 to 150 s each on 16 vCPUs (AMD EPYC).", "rev-vdW-DF2 relaxation of a molecule in VASP, 4 runs (47 atoms): 1,022 to 4,369 s each on 16 vCPUs (AMD EPYC, Intel Xeon).", "rev-vdW-DF2 relaxation of a crystal and its cell in VASP, 2 runs (94 atoms): 1,376 to 1,495 s each on 16 vCPUs (AMD EPYC, Intel Xeon).", "rev-vdW-DF2 force constants of a crystal by finite differences in VASP, 8 runs (188 atoms): 3,745 to 6,696 s each on 16 vCPUs (AMD EPYC, Intel Xeon).", "phonons and free energies from the force constants, in Phonopy, 2 runs (94 atoms): 3 to 4 s each on 4 vCPUs (AMD EPYC).", "single points on a crystal, up to r²SCAN+rVV10, in VASP (94 atoms): 476 s on 16 vCPUs (AMD EPYC).", "single points on a crystal, up to PBE0, in VASP (94 atoms): 5,278 s on 16 vCPUs (Intel Xeon).", "rev-vdW-DF2 single point on a molecule in its crystal's shape, in VASP (47 atoms): 158 s on 16 vCPUs (Intel Xeon).", "a search of a molecule's shapes, with the learned potential OrbMol-v2 (47 atoms): 320 s on 8 vCPUs (AMD EPYC).", "rev-vdW-DF2 force constants of a molecule by finite differences in VASP, 4 runs (47 atoms): 2,138 to 2,875 s each on 16 vCPUs (AMD EPYC, Intel Xeon).", "single points on a molecule, up to r²SCAN+rVV10, in VASP (47 atoms): 567 s on 16 vCPUs (AMD EPYC).", "single points on a molecule, up to PBE0, in VASP (47 atoms): 240 s on 16 vCPUs (AMD EPYC)."]}